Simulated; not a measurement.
{"formula": "KNaSnF6", "space_group": "Pna2_1", "property": "Mössbauer parameters", "of": {"nucleus": "119Sn"}, "method": {"name": "r²SCAN", "program": "dft", "known_error": "In our tests its isomer shifts missed 27 measured ones by 0.12 mm/s on average, and its splittings were typically a quarter off, and too large for tin(II)."}, "notes": ["The parameters are for atoms at rest. Velocities are for the γ ray of 23.87 keV. The splitting has the sign of eQVzz, for the excited level's tabulated quadrupole moment Q of −132 mb (Stone, IAEA, INDC(NDS)-0833, 2021).", "The isomer shift is against CaSnO₃ or SnO₂, from the density at the nucleus by a straight line that is fitted to the measured shifts of 27 sites. How well it ranks similar crystals hasn't been tested.", "Spin–orbit coupling is left out, which can move the gradients at and beside Sn. In our tests it moved some heavy elements' by next to nothing, and Bi's in Bi₂Se₃ by over half.", "The remaining notes are on the crystal's structure and ground state.", "The gap of a halide in r²SCAN is typically 25 to 35% too narrow, by our tests."], "values": {"sites": {"Sn": {"isomer_shift_mm_per_s": -0.28, "quadrupole_splitting_mm_per_s": 0.13, "Vzz_1e21_V_per_m2": -1.61, "asymmetry": 0.19, "Vzz_axis": "at 17° to its shortest bond (to F)"}}}, "structure": {"cell": {"a": 11.779, "b": 5.977, "c": 8.11}, "sites": [["K", "4a", 0.0445, 0.0386, 0], ["Na", "4a", 0.1478, 0.5563, 0.2459], ["Sn", "4a", 0.1355, 0.5512, 0.7439], ["F", "4a", 0.0105, 0.2875, 0.282], ["F", "4a", 0.0408, 0.2814, 0.7027], ["F", "4a", 0.125, 0.6497, 0.5129], ["F", "4a", 0.141, 0.4538, 0.9763], ["F", "4a", 0.2092, 0.8342, 0.8069], ["F", "4a", 0.2198, 0.8996, 0.197]], "relaxed_in": "r²SCAN", "starting_structure": "a measured one from the Crystallography Open Database"}, "ground_state": {"method": "r²SCAN", "program": "dft", "energy_above_hull_meV_per_atom": 0, "magnetic_order": "none"}, "notes_on_the_results": {"notes": ["By Löwdin's projections, Sn's valence shell holds 0.71 s and 1.22 p electrons, of which the p orbital along the axis of Vzz holds 0.41 electrons, and the two across it 0.41 each on average. These counts move charge from anions to cations, so they compare only between sites with like neighbours, and to about 0.03 electron. In our tests an imbalance of under 0.2 electron followed the gradient poorly. In a few test crystals an s electron was worth about +3.6 mm/s of shift, and a p electron −0.4."]}, "run_times": {"this_property": ["r²SCAN single point with electric field gradients (36 atoms, 80 k-points): 26 s on 16 vCPUs (AMD EPYC).", "r²SCAN single point (36 atoms, 80 k-points): 33 s on 16 vCPUs (AMD EPYC).", "Together these used 16 vCPU-minutes."]}}